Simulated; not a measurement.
{"formula": "TaRhPt2", "space_group": "I4/mmm", "property": "Bader charges", "method": {"name": "r²SCAN, with Bader's analysis of the density", "program": "our DFT code", "known_error": "In our tests on over 100 crystals, our DFT code's and VASP's mean charges of an element differed by 0.01 e in the median, and by about 0.3 e at most, in perchlorates, where our DFT code's match a calculation with all the electrons."}, "notes": ["A Bader charge is not an oxidation state: in a salt it's usually smaller, and in an alloy it also counts how the atoms share the space.", "Our own script averages the atoms' charges, and gives any maximum of the density on a bond between two like atoms of a non-metal or metalloid to those atoms.", "Electrons between the atoms, as in an electride, count as an atom's unless the density has a maximum there.", "The values leave out spin–orbit coupling."], "values": {"mean_charges_e": {"Ta": 1.76, "Rh": -0.34, "Pt": -0.71}, "mean_basin_volumes_Å3": {"Ta": 11.9, "Rh": 14.8, "Pt": 17.0}}, "structure": {"cell": {"a": 3.884, "c": 8.055}, "sites": [["Ta", "2a", 0, 0, 0], ["Rh", "2b", 0, 0, 0.5], ["Pt", "4d", 0, 0.5, 0.25]], "relaxed_in": "r²SCAN", "starting_structure": "a calculated one from the Alexandria database"}, "ground_state": {"method": "r²SCAN", "program": "our DFT code", "energy_above_hull_meV_per_atom": 38, "magnetic_order": "none"}, "notes_on_the_results": {"notes": ["The remaining notes are on the crystal's structure and ground state.", "The crystal lies 38 meV per atom above another structure of this formula, one from our own calculations in space group Cmcm."]}, "run_times": {"this_property": ["Our DFT code, r²SCAN single point with Bader charges (4 atoms, 3,456 k-points): 43 s on 4 vCPUs (Intel Xeon)."]}}